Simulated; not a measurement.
{"formula": "Sc3Cu2Ga2", "space_group": "Immm", "property": "optical response and colour of a metal", "method": {"name": "r²SCAN", "program": "dft", "known_error": "In our tests on 21 metals, its reflectance near 633 nm missed the measured one by 4 percentage points in the median, but by 19 to 28 in copper, TiN and AuAl₂, and in an earlier test by 38 in VN."}, "notes": ["The spectrum is that of independent particles, without local fields or spin–orbit coupling. The free electrons' damping isn't calculated, but taken as 0.1 eV. The transitions between bands are smeared by 0.1 eV, and their lifetimes, which would smooth peaks and dips, are left out.", "A reflectance is a flat surface's at normal incidence, and the colour is that of its mirror reflection in daylight. They and ε are means over polarisations. The film is free-standing and has that mean ε, and the sunlight is AM1.5G. The sphere is far smaller than the wavelength, and a value for a range is a mean over photon energy.", "r²SCAN puts the filled d bands of Cu too high, so any transitions from them begin too low, in a true metal by some tenths of an eV. These are the figures of the magnetic order that is given, and can change much with that order. The plasma energy and colour can be far off if the moments are false.", "The lowest plasmon is taken as the first energy at which ε₁ rises through zero with an ε₂ under 2, or under 5 if that zero is sharp. The strongest peak of energy loss can lie far higher. Over 8 eV ε₁ often grazes zero, so the plasmon can be many eV wide, and another zero could have counted. Its energy hasn't been tested against measurement."], "caution": "The crystal's structure or ground state is in some doubt; see the notes after the results.", "structure": {"cell": {"a": 3.321, "b": 4.224, "c": 17.661}, "sites": [["Sc", "2a", 0, 0, 0], ["Sc", "4j", 0.5, 0, 0.3082], ["Cu", "4i", 0, 0, 0.433], ["Ga", "4j", 0.5, 0, 0.1417]], "relaxed_in": "r²SCAN", "starting_structure": "a calculated one from the Alexandria database"}, "values": {"unscreened_plasma_energy_of_free_electrons_eV": 3.95, "least_unscreened_plasma_energy_over_polarisations_eV": 2.25, "polarisation_of_plasmon_and_onset": "along a", "lowest_plasmon_eV": 13.65, "interband_onset_eV": null, "reflectance_percent": {"450 nm": 39, "550 nm": 51, "633 nm": 57, "650 nm": 58}, "permittivity_at_633_nm": {"ε1": -5.3, "ε2": 13}, "interband_ε2": {"0.5 eV": 43, "0.75 eV": 35, "1 eV": 34, "1.25 eV": 35, "1.5 eV": 23, "2 eV": 13, "3 eV": 8.4, "5 eV": 8.5}, "plasmonic_quality_−ε1/ε2_at_633_nm": 0.4, "colour_CIELAB": {"L*": 77, "a*": 1, "b*": 12, "C*": 12}, "sunlight_absorbed_by_an_opaque_piece_percent": 41, "daylight_through_a_10_nm_film_percent": 37, "width_of_hyperbolic_range_eV": 0.0, "absorption_of_a_small_sphere_in_water_um2_per_um3": {"400 to 700 nm": 24, "700 to 1350 nm": 5.3}, "mean_interband_ε2_from_800_to_2500_nm": 34}, "ground_state": {"method": "r²SCAN", "program": "dft", "energy_above_hull_meV_per_atom": 37, "magnetic_order": "ferromagnetic"}, "notes_on_the_results": {"notes": ["The free electrons' plasma energy is 3.95 eV (5.7 along a, 3.0 along b and 2.2 along c). The plasmon is given for light polarised along a, where the crystal conducts best. That polarisation's ε₁ first rises through zero at 3.04 eV, but with an ε₂ of 7.9 that is too damped to count as a plasmon. The lowest zero that is sharp, or has little loss, is the plasmon at 13.65 eV.", "Up to 8 eV, the mean ε₂ of the transitions between bands has a local peak of 11 at 5.4 eV. For light polarised along a, the ε₂ of the transitions between bands is already over 1 at 0.3 eV, the lowest energy that is looked at, so no onset is given. A clear window, in which it stays under 1 just above the plasmon, is looked for only where the plasmon lies under 5 eV.", "At 633 nm, depending on the polarisation, it reflects 55% along a, 54% along b and 63% along c, a contrast of 10 points by the unrounded values.", "The absorption of a small sphere of it in water has no strong, clear peak between 0.5 and 5 eV, but rises to 54 μm² per μm³ by 5 eV. The sphere's plasmon needs ε₁ near −3.5 and a small ε₂.", "From 4.09 eV to 5.52 eV, ε₁ is negative for one polarisation and positive for another, and that is the widest of several such stretches. But to count as hyperbolic it has to be larger in size than ε₂ in both, and no such range is 0.05 eV wide. Within that stretch it comes nearest at 5.40 eV, where ε is −1.5 + 9.3i along a, −1.2 + 14i along b and 1.4 + 8.3i along c.", "The remaining notes are on the crystal's structure and ground state.", "DFT often gives a metal weak moments that the real one lacks, so this one's may not be real."]}, "run_times": {"this_property": ["r²SCAN single point with independent-particle optics (7 atoms, 675 k-points, 105 bands, k·p interpolation between the k-points, spin-polarised): 3.2 min on 16 vCPUs (Intel Xeon)."]}}